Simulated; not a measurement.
{"formula": "ScTaSbO6", "space_group": "P4_2nm", "property": "orbital make-up of the electronic states", "method": {"name": "r²SCAN, with Löwdin's projections of the states", "program": "our DFT code", "known_error": "In our tests on 61 crystals, our DFT code and VASP agreed within 0.05 eV on a centre and 1 point on a share nine times in ten, but another choice of orbitals often changes a share by 10 to 60% of itself, and typically moves a centre by 0.1 eV, or by 0.3 for an early metal's d and 0.7 for a metal's p."}, "notes": ["Our DFT code projects the states on free atoms' orbitals, made orthogonal by Löwdin's method, and our own script averages over energy, so counts and shares are approximate.", "A shell's centre is the mean energy of the middle 80% of its filled states, over all its element's atoms, and its marks are the means around their 10% and 90% points. Its count includes its share of the bonds, so a formally empty shell has one too.", "What a shell has below the lowest energy that is counted, as in the 2s bands of N, O and F, is left out, so its count can be short.", "Energies are from the Fermi level, and states are counted down to −12 eV, or −17 for Sb 5s. A shell may have gaps between its marks, so its centre is a mean and needn't be a level. Weight in a distant band can pull a mark far out, and the centre too.", "Densities of states are of both spins, and are converged to about 5%, except beside narrow peaks and in dips. Those at the Fermi level are averaged over about 0.1 eV, so beside a steep edge they take in its tail.", "The rest of the states lies in shells that aren't named, such as most elements' outer s, or in no orbital, as between the atoms. Most metals' empty p shells aren't projected on, so their neighbours' counts and shares take in part of that weight.", "The d shell of Sc is wide enough to take in part of the neighbours' states, so its weight in the filled states and at the Fermi level can be too high.", "These states are calculated without spin–orbit coupling, which would split Sb 5p and Ta 5d."], "caution": "The crystal's structure or ground state is in some doubt; see the notes after the results.", "values": {"filled_shells": {"Sc 3d": {"electrons_per_atom": 1.1, "centre_eV": -5.58, "lower_mark_eV": -7.8, "upper_mark_eV": -3.1}, "Ta 5d": {"electrons_per_atom": 2.4, "centre_eV": -6.22, "lower_mark_eV": -8.2, "upper_mark_eV": -2.0}, "Sb 5s": {"electrons_per_atom": 1.2, "centre_eV": -8.07, "lower_mark_eV": -10.9, "upper_mark_eV": -0.2}, "Sb 5p": {"electrons_per_atom": 1.1, "centre_eV": -7.31, "lower_mark_eV": -8.2, "upper_mark_eV": -5.2}, "O 2p": {"electrons_per_atom": 5.0, "centre_eV": -5.27, "lower_mark_eV": -7.8, "upper_mark_eV": -3.6}}, "states_at_the_fermi_level_per_eV_per_atom": 0.16, "mean_states_per_eV_per_atom_in_ranges_from_the_fermi_level": {"−1.5 to 0 eV": 0.074, "−0.3 to 0 eV": 0.18, "0 to 0.3 eV": 0.2, "0 to 1.5 eV": 0.074}, "shares_at_the_fermi_level_percent": {"Sb 5s": 33, "O 2p": 31, "Ta 5d": 21, "Sc 3d": 6, "Sb 5p": 1, "the rest": 8}, "states_at_the_fermi_level_per_eV_per_atom_of_its_element": {"Sc 3d": 0.086, "Ta 5d": 0.29, "Sb 5s": 0.46, "Sb 5p": 0.018, "O 2p": 0.072}}, "structure": {"cell": {"a": 4.777, "c": 9.59}, "sites": [["Sc", "2a", 0, 0, 0], ["Ta", "2a", 0, 0, 0.3326], ["Sb", "2a", 0, 0, 0.6673], ["O", "4c", 0.193, 0.193, 0.1708], ["O", "4c", 0.1906, 0.1906, 0.4894], ["O", "4c", 0.2031, 0.2031, 0.8297]], "relaxed_in": "r²SCAN", "starting_structure": "a calculated one from the Alexandria database"}, "ground_state": {"method": "r²SCAN", "program": "our DFT code", "energy_above_hull_meV_per_atom": 125, "magnetic_order": "none"}, "notes_on_the_results": {"notes": ["Within 1.5 eV of the Fermi level the density of states, per eV and atom and averaged over about 0.1 eV, is highest (0.30) at +0.35 eV. It stays above half of that from −0.47 to +0.47 eV. Unaveraged, it is under 0.002, as in a gap or a very light band, from about −2.78 to −0.83 eV.", "The remaining notes are on the crystal's structure and ground state.", "By the formula's charges, its Sb has a partly filled s shell, so in the real crystal those ions may split into two valences and open a gap. In our tests BaBiO₃, SrBiO₃ and BiO₂ were metals with one Bi site, but had gaps in lower forms with two."]}, "run_times": {"this_property": ["Our DFT code, r²SCAN single point with density of states (18 atoms, 256 k-points, 1,372-point k-mesh for the density of states): 30 s on 16 vCPUs (AMD EPYC)."]}}